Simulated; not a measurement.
{"material": "A free film of rutile (P4₂/mnm) TiO2 with (101) faces, 6 layers of cations thick, in a 2×1 cell, at its crystal's own lattice, with 2 × (NH3 taken up) on each face of the cell", "series": ["A free film of rutile (P4₂/mnm) TiO2 with (101) faces, 6 layers of cations thick, in a 2×1 cell, at its crystal's own lattice, with both faces ended alike. What changes is the ending.", "A free film of rutile (P4₂/mnm) TiO2 with (101) faces, 6 layers of cations thick, in a 2×1 cell, at its crystal's own lattice, with n × (NH3 taken up) on each face of the cell. What changes is the number n.", "A free film of a compound in the phase rutile (P4₂/mnm) with (101) faces, 6 layers of cations thick, in a 2×1 cell, at its crystal's own lattice, with 2 × (NH3 taken up) on each face of the cell. What changes is the compound."], "method": "Plane-wave PAW DFT in VASP 6.6.1, with static nuclei and a 600 eV cutoff, on a neutral periodic film of Ti24O48H12N4 with 14 Å of vacuum and a dipole correction. It was cut from the crystal's r²SCAN+rVV10 structure (indexed on a cell of 4.584, 4.584 and 2.951 Å at 90.0°, 90.0° and 90.0°), with a face of 9.168 × 5.451 Å at 90.0°. Energies are on a 1×2 k-mesh that is shifted off Γ. Levels are on a 2×2 one with Γ, which can miss a band's edge, and so are HSE06's energies, as differences from r²SCAN+rVV10's. One-shot HSE06 is HSE06's energy and levels on r²SCAN+rVV10's orbitals, without self-consistency. There is no vibrational energy, substrate or electrode. The learned potential PET-MAD, with an electrostatic term of ours, relaxed 658 arrangements of a face on 1 cut of the crystal, with the inside held, and then 48 whole films. It also relaxed 3 starts made from the forms that like films take at another thickness or strain, in a smaller cell or in a like compound. With steps from PET-MAD, r²SCAN+rVV10 relaxed 4 structures, and this is the lowest that keeps the phase. The others ended +0.12, +0.18 and +0.24 eV from it. No larger cell was searched, and no other phase unless this film or a like one fell into it. Its cations were cut only as they can be in the face's smallest cell. Every atom was free, with no symmetry. The other functionals' values are single points on that structure and on its crystal's. By our own marks, a film keeps its phase if at most a twentieth of its middle layers' bonds break, as few are new, and as vectors they lie within 0.35 Å of the crystal's on average. A bond that moves by over 1.2 Å counts as broken.", "known_errors": ["r²SCAN+rVV10's adsorption energies of water, with no vibrations, against 10 heats measured on oxides' powders: 39% off on average (our mark is 25%), and 10 are too large in size; the changes between them are 59% off (mark 50%), and 26 of 33 go the right way. This missed our marks.", "r²SCAN+rVV10's adsorption energies of water and ammonia, with no vibrations, against 6 from thermal desorption off single faces of TiO2 and MgO: 24% off on average (our mark is 25%), and 5 are too large in size; the changes between them are 40% off (mark 50%), and 6 of 6 go the right way. This met our marks.", "r²SCAN+rVV10's surface energies with water, against 7 measured on powders: 62% off on average (our mark is 25%), and 0 are too large in size; the changes between them are 92% off (mark 50%), and 13 of 17 go the right way. This missed our marks.", "The crystals' ionisation energies in HSE06, one-shot or self-consistent, against 9 from photoemission on oxides and GaN: 7% off on average (our mark is 10%), and 3 are too large in size; the changes between them are 71% off (mark 50%), and 24 of 27 go the right way. This missed our marks.", "A search with twice the effort, from another seed, found a lower form, by over 0.02 J/m², in 3 of 34 films with an ending or moved ions that keep their phase. The largest gain was 0.09 J/m², or 8% of their mean surface energy.", "The records give the forms so found, but a film with no such start may have missed as much.", "With hydrogen on the faces, the levels depend on which of several nearly tied arrangements is lowest. In 33 of our first 94 watered films with several forms, those within 0.1 eV of each other differed by over 0.5 eV in the vacuum's step, and by up to 1.9 eV, or 30% of an ionisation energy.", "In PBEsol, Quantum ESPRESSO's energies for each area differ from VASP's by 1.1% on average, in 82 of our bare films.", "On average over the 83 of our bare TiO2 films that had both, one-shot HSE06 differs from self-consistent HSE06 by 1.2% in the energy for each area, -0.04 eV (-0.4%) in the ionisation energy and +0.40 eV (+10.1%) in the gap.", "All these functionals put the anatase, brookite and α-PbO₂-type crystals under rutile, but calorimetry has the first two 27 and 7 meV per cation over it (Ranade et al., 2002), so comparisons of TiO2's phases are biased against rutile."], "thickness_at_the_crystal's_density_nm": 1.49, "r²SCAN+rVV10_phase": "Of the 72 bonds that its middle has as cut, it has broken 0, and it has made 0 new. As vectors they lie 0.12 Å from the crystal's. The coordination there is 5.9. So it keeps its phase.", "energies": {"about": "The film's energy over that of its crystal and the gases, for the area of its two faces, so it's their mean. The cell takes up 4 NH3, as free molecules at 0 K.", "surface_energy_J_per_m2": {"r²SCAN+rVV10": 0.535, "r²SCAN": 0.418, "PBEsol": 0.307, "LDA": 0.302, "one-shot HSE06": 0.377, "spread_as_percent_of_the_main_value": 44}, "the_compound's_usual_phase": "rutile (P4₂/mnm)", "the_film's_energy_over_that_phase's_crystal_and_the_gases_meV_per_cation": {"r²SCAN+rVV10": 139.0, "r²SCAN": 108.6, "PBEsol": 79.7, "LDA": 78.5, "one-shot HSE06": 98.0}, "coverage": "4.00 × (NH3 taken up) per nm²", "energy_of_the_change_from_the_bare_film_eV": {"for": "each (NH3 taken up)", "r²SCAN+rVV10": -1.447, "r²SCAN": -1.281, "PBEsol": -1.282, "LDA": -1.656, "one-shot HSE06": -1.134, "methods_agree_on_the_sign": "yes"}}, "r²SCAN+rVV10_stress": {"about": "The film's stress beyond its crystal's, as the mean of its two faces. It's positive where a face would shrink, and x is along the cell's first axis.", "surface_stress_N_per_m": {"xx": 0.01, "yy": -0.43, "xy": 0.01}}, "levels_eV": {"the_top's_vacuum_over_the_bottom's": {"r²SCAN+rVV10": 0.0, "r²SCAN": 0.0, "PBEsol": 0.0, "LDA": 0.0}, "about_the_edges": "Against the vacuum beside each face. The film's own edges are its last filled and first empty levels, wherever in the film they lie. The crystal's edges are those of the bulk, placed by the mean potential at the middle layers' cations, so they leave out surface states and confinement.", "the_film's_own_edges": {"r²SCAN+rVV10": {"top": {"ionisation_energy": 4.74, "electron_affinity": 2.3}, "bottom": {"ionisation_energy": 4.74, "electron_affinity": 2.3}, "gap": 2.44}, "one-shot HSE06": {"top": {"ionisation_energy": 5.44, "electron_affinity": 1.4}, "bottom": {"ionisation_energy": 5.43, "electron_affinity": 1.39}, "gap": 4.04}}, "the_crystal's_edges": {"r²SCAN+rVV10": {"top": {"ionisation_energy": 4.63, "electron_affinity": 2.43}, "bottom": {"ionisation_energy": 4.63, "electron_affinity": 2.42}, "gap": 2.2}, "one-shot HSE06": {"top": {"ionisation_energy": 5.32, "electron_affinity": 1.51}, "bottom": {"ionisation_energy": 5.31, "electron_affinity": 1.51}, "gap": 3.81}}, "change_in_the_crystal's_ionisation_energy_from_the_bare_film_as_the_faces'_mean": {"r²SCAN+rVV10": -2.26, "one-shot HSE06": -2.27, "methods_agree_on_the_sign": "yes"}}, "r²SCAN+rVV10_structure": {"about": "Coordinations are Hoppe's effective ones, with their weighted bond lengths. An anion's charge is Bader's, with its hydrogens'. A face's anions are those down to 1.2 Å under its outer layer of cations.", "space_group_within_0.05_A": "P-1", "its_cut_leaves_two_like_faces": true, "the_crystal": {"coordination": 6.0, "bond_A": 1.954, "bader_charge_e": 2.37, "anions": ["8 O on 3 cations at 1.95 Å, -1.18 e"]}, "layers_of_cations_from_the_top": {"coordination": [4.7, 5.7, 5.9, 5.9, 5.7, 4.7], "bond_A": [1.902, 1.942, 1.95, 1.95, 1.942, 1.902], "bader_charge_e": [2.29, 2.35, 2.36, 2.36, 2.35, 2.29]}, "spacings_between_them_A": [2.373, 2.552, 2.432, 2.553, 2.373], "their_changes_from_the_crystal's_percent": [-4.4, 2.9, -2.0, 2.9, -4.4], "each_face's_anions_and_any_foreign_ones_inside": {"top": ["2 NH3 on 1 cation at 2.20 Å, +0.09 e", "4 O on 2 cations at 1.87 Å, -1.14 e", "4 O on 3 cations at 2.01 Å, -1.21 e"], "bottom": ["2 NH3 on 1 cation at 2.20 Å, +0.09 e", "4 O on 2 cations at 1.87 Å, -1.14 e", "4 O on 3 cations at 2.01 Å, -1.20 e"]}, "cell_A": [[9.168, 0.0, 0.0], [0.0, 5.451, 0.0], [0.0, 0.0, 31.2]], "fractional_positions": {"H": "0.4324 0.7898 0.7759; 0.8166 0.2893 0.7758; 0.8801 0.5719 0.7752; 0.3682 0.0720 0.7751; 0.2784 0.8527 0.7491; 0.9701 0.3537 0.7489; 0.0285 0.0462 0.2511; 0.7204 0.5472 0.2509; 0.6305 0.3281 0.2248; 0.1184 0.8279 0.2248; 0.1820 0.1104 0.2241; 0.5663 0.6103 0.2241", "N": "0.3805 0.9166 0.7577; 0.8680 0.4168 0.7576; 0.1306 0.9829 0.2423; 0.6182 0.4833 0.2423", "O": "0.6458 0.7330 0.7234; 0.6021 0.2329 0.7232; 0.1145 0.1956 0.7230; 0.1340 0.6953 0.7230; 0.8522 0.1396 0.6761; 0.3963 0.6397 0.6759; 0.3486 0.1512 0.6746; 0.8997 0.6515 0.6746; 0.5965 0.9276 0.6438; 0.6526 0.4282 0.6437; 0.1051 0.9151 0.6417; 0.1435 0.4151 0.6416; 0.4033 0.3563 0.5954; 0.8454 0.8570 0.5953; 0.8989 0.3513 0.5947; 0.3501 0.8509 0.5946; 0.6504 0.1332 0.5646; 0.0949 0.6319 0.5642; 0.5977 0.6330 0.5642; 0.1538 0.1316 0.5641; 0.9012 0.0629 0.5157; 0.8480 0.5631 0.5157; 0.3468 0.5603 0.5156; 0.4011 0.0613 0.5155; 0.5977 0.3383 0.4845; 0.6519 0.8391 0.4843; 0.1507 0.8365 0.4843; 0.0975 0.3367 0.4842; 0.8449 0.2681 0.4359; 0.4009 0.7665 0.4358; 0.9038 0.7678 0.4357; 0.3483 0.2663 0.4354; 0.6486 0.5486 0.4054; 0.0997 0.0484 0.4053; 0.1533 0.5426 0.4046; 0.5954 0.0431 0.4045; 0.8552 0.9846 0.3583; 0.8935 0.4847 0.3583; 0.3461 0.9715 0.3562; 0.4022 0.4721 0.3561; 0.0990 0.7480 0.3254; 0.6500 0.2483 0.3254; 0.6024 0.7598 0.3240; 0.1464 0.2600 0.3238; 0.8647 0.7045 0.2769; 0.8840 0.2042 0.2769; 0.3965 0.1669 0.2767; 0.3530 0.6668 0.2766", "Ti": "0.7332 0.4783 0.7003; 0.5144 0.9779 0.7002; 0.0255 0.9438 0.6935; 0.2238 0.4436 0.6933; 0.7558 0.1379 0.6241; 0.4915 0.6370 0.6236; 0.9821 0.6323 0.6179; 0.2668 0.1311 0.6174; 0.7384 0.8572 0.5404; 0.5093 0.3551 0.5392; 0.0061 0.3477 0.5387; 0.2436 0.8456 0.5375; 0.7551 0.5531 0.4625; 0.9927 0.0510 0.4612; 0.4894 0.0434 0.4608; 0.2601 0.5413 0.4595; 0.7319 0.2685 0.3825; 0.0166 0.7674 0.3820; 0.5072 0.7626 0.3764; 0.2428 0.2617 0.3758; 0.7748 0.9561 0.3067; 0.9732 0.4560 0.3065; 0.4843 0.4217 0.2998; 0.2655 0.9215 0.2996"}}, "run_times": ["a crystal's r²SCAN+rVV10 relaxation in VASP, with steps from PET-MAD (6 atoms): 218 s on 8 vCPUs (AMD EPYC).", "a search of the faces with the learned potential PET-MAD, 5 runs (36 to 88 atoms): 163 to 776 s each on 16 vCPUs (AMD EPYC, Intel Xeon).", "a film's r²SCAN+rVV10 relaxation in VASP, with steps from PET-MAD, 3 runs (36 atoms): 621 to 879 s each on 16 vCPUs (AMD EPYC).", "a film's r²SCAN+rVV10 relaxation in VASP, with steps from PET-MAD, 5 runs (88 atoms): 691 to 2,187 s each on 32 vCPUs (AMD EPYC, Intel Xeon).", "relaxations with the learned potential PET-MAD, 3 runs (36 to 88 atoms): 23 to 60 s each on 8 vCPUs (AMD EPYC, Intel Xeon).", "a film's single points in VASP, in r²SCAN+rVV10, r²SCAN, PBEsol and the LDA, with Bader's charges by critic2 (88 atoms): 1,897 s on 32 vCPUs (AMD EPYC).", "a film's one-shot HSE06 single point in VASP, after one in r²SCAN+rVV10 (88 atoms): 1,631 s on 32 vCPUs (AMD EPYC).", "a crystal's single points in VASP, in r²SCAN+rVV10, r²SCAN, PBEsol and the LDA, with Bader's charges by critic2, 3 runs (6 to 12 atoms): 161 to 269 s each on 8 vCPUs (AMD EPYC).", "a crystal's one-shot HSE06 single point in VASP, after one in r²SCAN+rVV10, 3 runs (6 to 12 atoms): 209 to 368 s each on 8 vCPUs (AMD EPYC).", "a film's single points in VASP, in r²SCAN+rVV10, r²SCAN, PBEsol and the LDA, with Bader's charges by critic2 (36 atoms): 928 s on 16 vCPUs (AMD EPYC).", "a film's one-shot HSE06 single point in VASP, after one in r²SCAN+rVV10 (36 atoms): 725 s on 16 vCPUs (AMD EPYC).", "a film's HSE06 single point in VASP, after one in r²SCAN+rVV10 (36 atoms): 5,758 s on 32 vCPUs (Intel Xeon).", "a crystal's HSE06 single point in VASP, after one in r²SCAN+rVV10 (6 atoms): 2,402 s on 16 vCPUs (AMD EPYC).", "a molecule's r²SCAN+rVV10 relaxation in VASP, and its single points in the other functionals (4 atoms): 344 s on 16 vCPUs (Intel Xeon)."]}